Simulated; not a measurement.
{"formula": "Rb2NaLiSe2", "space_group": "Ibam", "property": "spin–orbit splittings at the band edges", "method": {"name": "r²SCAN with spin–orbit coupling", "program": "dft", "known_error": "In our tests on 11 semiconductors with no atom heavier than tellurium, r²SCAN's split-off energies were typically 5% under the measured ones (in Carrier and Wei, arXiv:cond-mat/0403409), while its gaps are usually too narrow, and its spin splittings have had only one test against measurement (Sakano et al., arXiv:1205.3005)."}, "notes": ["The bands, and so the gap, were made self-consistent with spin–orbit coupling, with no atom moved.", "The crystal has an inversion, which with time reversal keeps every level twofold, so no band's spins are split.", "Coordinates of k are in the reciprocal axes of the conventional cell.", "The remaining notes are on the crystal's structure and ground state.", "The gap in r²SCAN+rVV10 is typically 20 to 30% too narrow, by our tests."], "values": {"r²SCAN_gap_without_the_coupling_eV": 2.83, "r²SCAN_gap_with_the_coupling_eV": 2.72, "valence_top_at": "zone-boundary point k = (0, 1, 0)", "conduction_bottom_at": "Γ", "valence_spin_splitting_meV": 0, "valence_spin_splitting_coefficient_α_eV_Å": 0, "conduction_spin_splitting_meV": 0, "conduction_spin_splitting_coefficient_α_eV_Å": 0}, "structure": {"cell": {"a": 6.714, "b": 15.108, "c": 6.67}, "sites": [["Rb", "8j", 0.2515, 0.328, 0], ["Na", "4a", 0, 0, 0.25], ["Li", "4b", 0.5, 0, 0.25], ["Se", "8j", 0.23, 0.5973, 0]], "relaxed_in": "r²SCAN+rVV10", "starting_structure": "a calculated one from the Alexandria database"}, "ground_state": {"method": "r²SCAN+rVV10", "program": "dft", "energy_above_hull_meV_per_atom": 10, "magnetic_order": "none"}, "notes_on_the_results": {"notes": ["Without the coupling, neither edge is a threefold level that lies clear of the other bands, so no split-off energy is given."]}, "run_times": {"this_property": ["r²SCAN single point, 2 runs (12 atoms): 5 s (32 k-points) and 8 s (120 k-points) on 4 vCPUs (AMD EPYC).", "r²SCAN single point with band energies (12 atoms, 32 k-points, bands at 60 k-points): 7 s on 16 vCPUs (Intel Xeon).", "r²SCAN single point with band energies (12 atoms, 32 k-points, bands at 16 k-points): 13 s on 4 vCPUs (Intel Xeon).", "r²SCAN+SOC single point with band energies (12 atoms, 32 k-points, with a search for the band edges over many further k-points): 21 s on 16 vCPUs (Intel Xeon).", "Together these used 9.2 vCPU-minutes."]}}